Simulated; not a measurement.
{"formula": "VCrGa", "space_group": "P3m1", "property": "band gap", "method": {"name": "HSE06, without phonons or spin–orbit coupling", "program": "dft", "known_error": "In our tests HSE06 closed several narrow gaps, of up to 0.3 eV, and an optical one of 0.75 eV. A zero can also be false where the real crystal has a lower symmetry."}, "notes": ["The remaining notes are on the crystal's structure and ground state.", "r²SCAN puts the magnetic metals Cr, Fe and Co too low in energy beside many of their compounds, so one that has been made can seem unstable, most of all where that element is among its competing phases.", "r²SCAN can give a metal moments that are too large, or that the real one lacks, and can choose the wrong order."], "structure": {"cell": {"a": 4.225, "c": 2.622}, "sites": [["V", "1a", 0, 0, 0], ["Cr", "1b", "1/3", "2/3", 0.2581], ["Ga", "1c", "2/3", "1/3", 0.6135]], "relaxed_in": "r²SCAN", "starting_structure": "a calculated one from the Alexandria database"}, "values": {"band_gap_eV": 0.0}, "ground_state": {"method": "r²SCAN", "program": "dft", "energy_above_hull_meV_per_atom": 94, "band_gap_eV": 0.0, "magnetic_order": "antiferromagnetic"}, "notes_on_the_results": {"notes": ["The remaining notes are on the crystal's structure and ground state.", "The crystal lies 94 meV per atom above another structure of this formula, one from Alexandria in space group I4mm."]}, "run_times": {"this_property": ["HSE06 single point with band energies (6 atoms, 240 k-points, bands at 5 k-points, spin-polarised): 67 s on 16 vCPUs (Intel Xeon).", "HSE06 single point (6 atoms, 240 k-points, spin-polarised): 20 s on 16 vCPUs (Intel Xeon).", "Together these used 23 vCPU-minutes."]}}